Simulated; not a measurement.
{"formula": "Co5Sn7", "space_group": "I4mm", "property": "surface energy and work function", "of": {"face": "(1 1 0)", "termination": "half a plane of Sn, with Sn at 0.42 Å beneath it as cut"}, "method": {"name": "r²SCAN on a slab", "program": "dft", "known_error": "In our r²SCAN tests on four faces of Fe and Ni, work functions were 0.25 to 1.0 eV too low, and Fe's mean surface energy matched measurement; other magnets' are untested."}, "notes": ["The slab was started in the crystal's magnetic order, and no other was tried at the face.", "The surface stress is rough: in our test on one face of a metal, it went from 0.8 to 1.9 N/m with the mesh and the thickness.", "The moments are sizes, for each element's outermost atoms, however deep those lie. Each is within a sphere whose radius is about 0.4 of its atom's shortest bond, so a change in that bond at the face changes the value by that alone.", "The cut leaves half of one plane on each side, and a face that ends in a whole plane can have very different values.", "The cut breaks 22.0 Co–Sn (2.61 to 2.79 Å) and 16.5 Sn–Sn (3.01 to 3.23 Å) bonds per nm², for the two new faces together.", "The slab is bare and stoichiometric. A learned potential (PET-OMat) chose its cut and starting positions, from which r²SCAN relaxed it. A reconstruction may have been missed, and no other thickness was tried.", "The values leave out spin–orbit coupling.", "The remaining notes are on the crystal's structure and ground state.", "r²SCAN puts the magnetic metals Cr, Fe and Co too low in energy beside many of their compounds, so one that has been made can seem unstable, most of all where that element is among its competing phases. r²SCAN puts grey tin, the reference for Sn, about 0.1 eV per atom too far below white tin, the metal (against the real difference in Mehl et al., arXiv:2010.07168). So a metal's formation energy can be about 0.1 eV too high for each Sn atom, as our fit to measured intermetallics also finds, with a wide scatter. That changes its energy above the hull only where elemental Sn is a competing phase.", "r²SCAN can give a metal moments that are too large, or that the real one lacks, and can choose the wrong order."], "structure": {"cell": {"a": 8.245, "c": 6.248}, "sites": [["Co", "2a", 0, 0, 0], ["Co", "8d", 0.2335, 0, 0.3111], ["Sn", "2a", 0, 0, 0.5974], ["Sn", "4b", 0, 0.5, 0.0859], ["Sn", "8c", 0.2142, 0.2142, 0.986]], "relaxed_in": "r²SCAN", "starting_structure": "a calculated one from the Alexandria database", "slab": {"atoms": 48, "thickness_A": 11.7, "surface_cell": {"a": 6.25, "b": 11.66, "gamma": 90.0}}}, "values": {"surface_energy_J_per_m2": 1.01, "work_function_eV": 4.35, "tensile_surface_stress_averaged_over_directions_N_per_m": -0.6, "outer_atoms_move_out_from_slab_middle_A": {"Sn": -0.31}, "moment_within_spheres_of_topmost_atoms_μB": {"Co": {"least": 0.97, "greatest": 1.75}}, "their_moment_within_spheres_in_the_crystal_μB": {"Co": 0.86}}, "ground_state": {"method": "r²SCAN", "program": "dft", "energy_above_hull_meV_per_atom": 80, "magnetic_order": "antiferromagnetic"}, "run_times": {"this_property": ["The learned potential PET-OMat, first guess at the structure, which DFT may not use (24 atoms): 7 s on 4 vCPUs (Intel Xeon).", "The learned potential PET-OMat, screening and relaxations of candidate slabs, 4 runs (at most 96 atoms): from 50 s (1 face) to 3.2 min (8 faces) on 16 vCPUs (AMD EPYC), summing to 6.4 min.", "r²SCAN relaxation in a fixed cell, 6 runs (spin-polarised, cell with vacuum): from 4.7 min (48 atoms, 24 k-points, 7 steps) to 28 min (96 atoms, 15 k-points, 7 steps) on 16 vCPUs (AMD EPYC), summing to 71 min.", "r²SCAN single point, 10 runs (spin-polarised): from 2.9 min (24 atoms, 504 k-points) to 17 min (96 atoms, 35 k-points, cell with vacuum) on 16 vCPUs (AMD EPYC), summing to 73 min.", "Together these used 40 vCPU-hours.", "These runs were for 6 cuts of its faces together."]}}